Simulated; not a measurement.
{"formula": "Ge3SbSe6", "space_group": "P2_1/m", "property": "electric field gradients and quadrupole couplings", "method": {"name": "r²SCAN+rVV10", "program": "dft", "known_error": "In our tests on 74 crystals, 83 quadrupole couplings of various elements lay typically 10% from the measured ones, and within 25% four times in five, though small ones can be far off."}, "notes": ["The gradients are for atoms at rest. Vzz is the tensor's principal value of largest size. A coupling is the size of eQVzz/h, for the isotope's tabulated quadrupole moment Q (Stone, IAEA, INDC(NDS)-0833, 2021). A site's number counts its element's sites in the structure's order.", "Spin–orbit coupling is left out, which can move the gradients at and beside Sb. In our tests it moved some heavy elements' by next to nothing, and Bi's in Bi₂Se₃ by over half."], "caution": "Some of these results are doubtful; see the notes after them.", "structure": {"cell": {"a": 11.3, "b": 3.665, "c": 12.692, "beta": 106.16}, "sites": [["Ge", "2e", 0.068, 0.25, 0.3678], ["Ge", "2e", 0.4198, 0.25, 0.8839], ["Ge", "2e", 0.6432, 0.25, 0.5455], ["Sb", "2e", 0.8445, 0.25, 0.0407], ["Se", "2e", 0.2713, 0.25, 0.3121], ["Se", "2e", 0.3969, 0.25, 0.0735], ["Se", "2e", 0.4426, 0.25, 0.5996], ["Se", "2e", 0.7418, 0.25, 0.2067], ["Se", "2e", 0.8466, 0.25, 0.4928], ["Se", "2e", 0.9948, 0.25, 0.8601]], "relaxed_in": "r²SCAN+rVV10", "starting_structure": "a calculated one from the Alexandria database"}, "values": {"sites": {"Ge1": {"Vzz_1e21_V_per_m2": -6.37, "asymmetry": 0.41, "isotope": "73Ge", "quadrupole_coupling_size_MHz": 30.2, "highest_NQR_line_MHz": 4.96}, "Ge2": {"Vzz_1e21_V_per_m2": 1.01, "asymmetry": 0.27, "isotope": "73Ge", "quadrupole_coupling_size_MHz": 4.8, "highest_NQR_line_MHz": 0.795}, "Ge3": {"Vzz_1e21_V_per_m2": -0.48, "asymmetry": 0.63, "isotope": "73Ge", "quadrupole_coupling_size_MHz": 2.29, "highest_NQR_line_MHz": 0.368}, "Sb": {"Vzz_1e21_V_per_m2": -13.8, "asymmetry": 0.4, "Vzz_axis": "at 53° to its shortest bond (to Se)", "isotope": "121Sb", "quadrupole_coupling_size_MHz": 181, "highest_NQR_line_MHz": 52.8}, "Se1": {"Vzz_1e21_V_per_m2": -11.5, "asymmetry": 0.22}, "Se2": {"Vzz_1e21_V_per_m2": -11.8, "asymmetry": 0.98}, "Se3": {"Vzz_1e21_V_per_m2": -8.32, "asymmetry": 0.18}, "Se4": {"Vzz_1e21_V_per_m2": 9.07, "asymmetry": 0.14}, "Se5": {"Vzz_1e21_V_per_m2": 10.0, "asymmetry": 0.71}, "Se6": {"Vzz_1e21_V_per_m2": -27.2, "asymmetry": 0.05}}}, "ground_state": {"method": "r²SCAN+rVV10", "program": "dft", "energy_above_hull_meV_per_atom": 107, "magnetic_order": "none"}, "notes_on_the_results": {"notes": ["By Löwdin's projections, Sb's p orbital along the axis of Vzz holds 0.93 electrons, and the two across it 0.81 each on average. These counts move charge from anions to cations, so they compare only between sites with like neighbours, and to about 0.03 electron. In our tests an imbalance of under 0.2 electron followed the gradient poorly.", "At Ge1, Ge2, Ge3, Se1, Se2, Se3, Se4, Se5 and Se6, a coarser mesh of k-points may change the gradient by up to a quarter, or by 0.04 × 10²¹ V/m² where it is small.", "Where the asymmetry is near 1, Vzz's sign and axis say little."]}, "run_times": {"this_property": ["r²SCAN+rVV10 single point with electric field gradients, 2 runs (20 atoms): 34 s (180 k-points) and 63 s (378 k-points) on 16 vCPUs (AMD EPYC).", "r²SCAN+rVV10 single point (20 atoms, 180 k-points): 47 s on 16 vCPUs (AMD EPYC).", "Together these used 38 vCPU-minutes."]}}